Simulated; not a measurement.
{"formula": "FrCoTiOF5", "space_group": "Imma", "property": "altermagnetism and spin splitting", "method": {"name": "r²SCAN+U (U = 2.3 eV on Co and 1.4 eV on Ti)", "program": "dft", "known_error": "Its classing of a given order agreed with a second analysis for all 137 antiferromagnets in our tests, so it is as sure as the calculated order and structure."}, "notes": ["The values leave out spin–orbit coupling.", "The remaining notes are on the crystal's structure and ground state.", "Nearly all the compounds of Fr from which the hull is built are copies of like elements' compounds, so a missing competing phase is likelier than usual.", "In our tests on five chlorides and bromides, the gap in r²SCAN with a U was up to 1.5 eV too narrow. We have tested no fluoride, whose gap may be several eV too narrow.", "r²SCAN+U can choose the wrong magnetic order, or give one to a crystal that really has none."], "caution": "Some of these results are doubtful; see the notes after them.", "structure": {"cell": {"a": 7.257, "b": 7.466, "c": 10.472}, "sites": [["Fr", "4e", 0, 0.25, 0.6155], ["Co", "4a", 0, 0, 0], ["Ti", "4c", 0.25, 0.25, 0.25], ["O", "4e", 0, 0.25, 0.2889], ["F", "4e", 0, 0.25, 0.9291], ["F", "16j", 0.2107, 0.0659, 0.1224]], "relaxed_in": "r²SCAN+U (U = 2.3 eV on Co and 1.4 eV on Ti)", "starting_structure": "a guess, made by putting other elements into another crystal's structure, with its cell estimated from like compounds, by learned potentials and a fit to DFT's volumes"}, "values": {"is_altermagnet": false, "largest_spin_moment_within_a_sphere_μB": 2.63, "best_other_order_less_best_altermagnet_meV_per_magnetic_atom": -0.4}, "ground_state": {"method": "r²SCAN+U", "program": "dft", "energy_above_hull_meV_per_atom": 17, "magnetic_order": "antiferromagnetic"}, "notes_on_the_results": {"notes": ["In the calculated order, spins are opposed in all of the Co–Co pairs at 3.73 Å. The real crystal's pattern can be another.", "It isn't an altermagnet, since a translation takes one spin's atoms to the other's, which makes the two spins' bands the same at every k-point. Of the orders that were searched, the best altermagnet lies within 0.5 meV per Co of it, which is too close to rank. That compares the best order of each sort on the structure and k-points of the search's rougher runs, and so leaves out what each gains by relaxing."]}}